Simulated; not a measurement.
{"formula": "MoN2F5", "space_group": "Immm", "property": "phonon spectrum", "method": {"name": "harmonic phonons by finite displacements in r²SCAN+U+rVV10", "program": "The DFT code for the forces and phonopy 4.13 for the interpolation, with our own scripts for the force constants and sums", "known_error": "In our tests of r²SCAN on magnetic insulators, mostly with a U, the highest optical frequency at Γ, without any longitudinal shift, was typically 1% from the measured one and at worst 35% (17 crystals), and the entropy, which lacks the spins' part, up to 22% too low (4)."}, "notes": ["The force constants are from frozen waves at 6 distinct wavevectors, on a superlattice that is at least 8 Å across. One further wave was calculated apart, and the interpolation doesn't use it.", "Its magnetic state has less symmetry than its space group, as has any distortion that comes with it, which can split modes, and where it makes two kinds of one named point, the softer is listed.", "The LO–TO splitting is from Born charges and ε∞ found by perturbation theory with PBEsol+U, on the crystal as relaxed in PBEsol+U, with a U of 4.38 eV on Mo, so the longitudinal modes and the highest frequency are less sure than the rest.", "The sums over the modes are given whether or not the crystal survives to each temperature, and leave out anharmonicity, thermal expansion and the spins' part.", "An instability between the calculated wavevectors could be missed, as could a weak one to a uniform strain.", "The Debye temperature is that of a Debye spectrum with the same mean frequency, and can lie far from the usual one, which rests on the sound waves.", "A negative frequency is an imaginary one.", "Wavevectors q are in the reciprocal axes of the conventional cell.", "The remaining notes are on the crystal's structure and ground state.", "r²SCAN+U+rVV10 can choose the wrong magnetic order, or give one to a crystal that really has none.", "A U can give moments to a compound with one d electron that really has none, as it does the metal SrVO₃, and VO₂, whose ions really pair."], "caution": "Some of these results are doubtful; see the notes after them.", "values": {"has_imaginary_modes": false, "highest_frequency_cm-1": 2413, "optical_frequencies_at_gamma_cm-1": [52, 84, 90, 94, 95, 97, 130, 141, 170, 174, 180, 186, 250, 264, 304, 481, 528, 668, 698, 713, 2413], "frequencies_at_zone_boundary_cm-1": {"q = (0, 0, 1)": [21, 25, 47, 51, 83, 85, 92, 97, 134, 141, 143, 150, 156, 183, 191, 252, 266, 310, 405, 481, 708, 720, 761, 2413], "q = (0, 1/2, 1/2)": [29, 32, 44, 44, 74, 93, 99, 101, 116, 127, 146, 152, 174, 186, 188, 252, 268, 305, 481, 498, 682, 711, 765, 2413], "q = (1/2, 1/2, 0)": [37, 52, 53, 66, 69, 86, 89, 95, 104, 130, 135, 160, 171, 222, 241, 252, 306, 343, 426, 602, 689, 716, 721, 2412], "q = (1/2, 0, 1/2)": [42, 44, 53, 64, 78, 79, 87, 94, 95, 105, 148, 170, 175, 222, 242, 254, 305, 346, 423, 602, 686, 721, 721, 2413]}, "dispersion_cm-1": {"(ζ, 0, 0)": {"ζ = 0": [0, 0, 0, 52, 86, 90, 94, 95, 97, 130, 141, 170, 180, 186, 237, 250, 264, 304, 528, 630, 668, 698, 713, 2413], "ζ = 1/4*": [35, 37, 56, 77, 82, 94, 95, 98, 116, 122, 137, 141, 166, 223, 237, 262, 288, 304, 491, 627, 672, 703, 719, 2413], "ζ = 1/2*": [39, 40, 53, 61, 68, 79, 87, 99, 99, 104, 149, 169, 173, 223, 241, 254, 305, 346, 424, 605, 686, 719, 721, 2413], "ζ = 3/4*": [17, 35, 44, 78, 80, 86, 97, 112, 116, 118, 152, 154, 166, 216, 236, 262, 262, 308, 400, 542, 707, 718, 744, 2413], "ζ = 1": [21, 25, 47, 51, 83, 85, 92, 97, 134, 141, 143, 150, 156, 183, 191, 252, 266, 310, 405, 481, 708, 720, 761, 2413]}, "(0, ζ, 0)": {"ζ = 0": [0, 0, 0, 52, 84, 90, 94, 96, 97, 130, 158, 170, 174, 180, 186, 255, 264, 304, 481, 528, 698, 713, 734, 2413], "ζ = 1/4*": [-19, 17, 22, 55, 79, 95, 96, 97, 101, 129, 157, 160, 177, 182, 187, 254, 264, 305, 481, 515, 709, 713, 734, 2413], "ζ = 1/2": [15, 32, 37, 53, 75, 92, 99, 101, 112, 132, 151, 155, 171, 186, 189, 254, 265, 306, 471, 481, 710, 732, 733, 2413], "ζ = 3/4*": [20, 31, 43, 49, 75, 94, 95, 96, 126, 139, 146, 149, 162, 185, 191, 252, 265, 309, 430, 481, 710, 724, 753, 2413], "ζ = 1": [21, 25, 47, 51, 83, 85, 92, 97, 134, 141, 143, 150, 156, 183, 191, 252, 266, 310, 405, 481, 708, 720, 761, 2413]}, "(0, 0, ζ)": {"ζ = 0": [0, 0, 0, 52, 84, 90, 94, 95, 97, 130, 141, 170, 174, 180, 186, 250, 272, 304, 481, 528, 668, 713, 760, 2413], "ζ = 1/4*": [-8, 17, 30, 48, 84, 87, 93, 96, 103, 129, 143, 168, 170, 183, 186, 250, 271, 305, 481, 509, 678, 711, 761, 2413], "ζ = 1/2*": [-20, 32, 42, 50, 84, 84, 91, 97, 115, 131, 146, 163, 163, 184, 188, 250, 269, 307, 466, 481, 698, 708, 762, 2413], "ζ = 3/4*": [-19, 37, 43, 54, 83, 85, 91, 97, 127, 136, 146, 155, 158, 183, 190, 251, 267, 309, 423, 481, 708, 714, 762, 2413], "ζ = 1": [21, 25, 47, 51, 83, 85, 92, 97, 134, 141, 143, 150, 156, 183, 191, 252, 266, 310, 405, 481, 708, 720, 761, 2413]}}, "density_of_states": {"bin_width_cm-1": 200, "percent_of_modes": [55, 19, 8, 13, 0, 0, 0, 0, 0, 0, 0, 0, 4]}, "mean_frequency_cm-1": 338, "mean_frequency_by_element_cm-1": {"Mo": 266, "N": 483, "F": 294}, "debye_temperature_of_the_mean_frequency_K": 648, "widest_gap_cm-1": 1647, "branch_groups": [{"branches": 18, "range_cm-1": [0, 347], "kinetic_energy_percent": {"F": 59, "N": 28, "Mo": 13}}, {"branches": 2, "range_cm-1": [401, 630], "kinetic_energy_percent": {"F": 97}}, {"branches": 3, "range_cm-1": [668, 765], "kinetic_energy_percent": {"F": 81, "Mo": 19}}, {"branches": 1, "range_cm-1": [2412, 2413], "kinetic_energy_percent": {"N": 100}}], "zero_point_energy_meV_per_atom": 62.8, "vibrational_free_energy_meV_per_atom": {"50 K": 62, "100 K": 57, "200 K": 38, "298 K": 10, "600 K": -115, "1000 K": -334}, "vibrational_entropy_J_per_K_mol_atoms": {"50 K": 5.4, "100 K": 12.7, "200 K": 23.7, "298 K": 31.4, "600 K": 46.6, "1000 K": 58.5}, "isochoric_heat_capacity_J_per_K_mol_atoms": {"50 K": 7.8, "100 K": 13.3, "200 K": 18.1, "298 K": 20.4, "600 K": 22.9, "1000 K": 23.9}, "isochoric_specific_heat_at_298_K_J_per_g_K": 0.744, "mean_on_site_force_constant_N_per_m": {"Mo": 732, "N": 808, "F": 156}, "rms_displacement_along_one_axis_at_298_K_Å": null, "rms_displacement_along_one_axis_at_0_K_Å": null, "rms_displacement_by_axis_at_298_K_Å": null}, "structure": {"cell": {"a": 4.015, "b": 7.359, "c": 8.681}, "sites": [["Mo", "2a", 0, 0, 0], ["N", "4h", 0, 0.0743, 0.5], ["F", "2b", 0, 0.5, 0.5], ["F", "8l", 0, 0.1715, 0.1548]], "relaxed_in": "r²SCAN+U+rVV10 (U = 2.7 eV on Mo)", "starting_structure": "a calculated one from the Alexandria database"}, "ground_state": {"method": "r²SCAN+U+rVV10", "program": "dft", "energy_above_hull_meV_per_atom": 50, "magnetic_order": "antiferromagnetic"}, "notes_on_the_results": {"notes": ["No mode is imaginary at the wavevectors that were calculated. Between them the interpolation dips to 23i cm⁻¹ in a few modes, which is probably its own error. Calculated directly at q = (0, 0, 2/3), where it gave 22i, the lowest mode is 17 cm⁻¹. At its other dips, calculated directly, the lowest mode is 15 cm⁻¹ at q = (0, 1/2, 0).", "The optical frequencies at Γ are without the shift of the longitudinal modes, which takes none above the highest.", "The zone's boundary is listed only where a wave doubles the cell. The softest mode there has 45% of its kinetic energy on F, 42% on Mo and 13% on N, and moves the atoms mostly along b.", "The displacements are unsettled and may be far off, and the sums at 50 to 200 K are less sure than the rest, since they rest on the longest waves, which the interpolation makes too soft.", "The forces are those of its calculated antiferromagnetic order at 0 K.", "The dispersion's lines are in the reciprocal axes of the conventional cell, and run from Γ up to the wave that doubles the primitive cell. A point with * is interpolated, which is least sure for the lowest branches, and can make a real mode imaginary. At ζ = 0 the longitudinal modes have their shift for that direction. On a superlattice under 10 Å across, a low mode with * can be off by half or more, as one was in our test of HfVGe. The moments make some equivalent directions unlike. Each line is only one of those, and its indices don't say which. Here the interpolation may well make the lowest modes too soft.", "The remaining notes are on the crystal's structure and ground state.", "The gap in r²SCAN+U+rVV10 may be too narrow, but a U on Mo or W can also open a gap in a crystal that is really a metal."]}, "run_times": {"this_property": ["r²SCAN+U+rVV10 single point, 94 runs (spin-polarised): from 9 s (16 atoms, 128 k-points) to 86 s (32 atoms, 64 k-points) on 16 vCPUs, summing to 56 min.", "PBEsol+U single point, 4 runs (16 atoms, spin-polarised): from 7 s (18 k-points, light settings) to 12 s (36 k-points) on 4 vCPUs (AMD EPYC), summing to 37 s.", "PBEsol+U search for the lowest filling of the orbitals, 2 runs (16 atoms, 9 k-points, spin-polarised, light settings): 4 to 20 s each on 4 vCPUs (AMD EPYC).", "PBEsol+U relaxation, 3 runs (16 atoms, spin-polarised): from 9 s (36 k-points, 2 steps) to 14 s (36 k-points, 13 steps) on 16 vCPUs (AMD EPYC), summing to 34 s.", "PBEsol+U single point with band energies, 2 runs (16 atoms, 128 k-points, spin-polarised): 11 s (bands at 21 k-points) and 19 s (bands at 72 k-points) on 16 vCPUs (AMD EPYC).", "PBEsol+U DFPT permittivity and Born charges with their ground state (16 atoms, 45 k-points, further k-points of its own for the field's response, spin-polarised): 26 s on 16 vCPUs (AMD EPYC).", "phonopy, phonon spectrum and thermal properties from given force constants (8 atoms): 2 s on 4 vCPUs (AMD EPYC).", "phonopy, phonon density of states from given force constants (8 atoms): 2 s on 4 vCPUs (AMD EPYC).", "phonopy, phonon dispersion from given force constants (8 atoms): 2 s on 4 vCPUs (AMD EPYC).", "Together these used 15 vCPU-hours."]}}